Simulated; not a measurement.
{"formula": "Fr3NpCl6", "space_group": "C2/m", "property": "magnetic ground state among collinear orders", "method": {"name": "r²SCAN+rVV10", "program": "dft", "known_error": "On compounds of Ce, Yb and the actinides in our tests, it told rightly whether a magnet has a net moment or is an antiferromagnet in 29 of 41, and gave moments to 30 of 43 that have no magnetic order."}, "notes": ["The moments are spins alone, and a site's is that within a sphere whose radius is about 0.4 of its atom's shortest bond.", "The values with spin–orbit coupling rest on a further run, with no atom moved and the spins started along c. All the others leave it out. A small change in an actinide's spin doesn't show that the coupling matters little.", "Nearly all the compounds of Fr from which the hull is built are copies of like elements' compounds, so a missing competing phase is likelier than usual.", "A partly filled 5f shell has several states in r²SCAN, and a calculation can end in one that is up to 0.1 eV per atom above the lowest, with another gap and another ranking of the magnetic orders.", "The moments on neptunium are the spins alone, without the orbital moment, which opposes the spin and is usually as large or larger. The real moments on neptunium, and their order, may be quite different, or they may vanish.", "r²SCAN puts the filled 5f levels of neptunium too high and the empty ones too low, so the real gap may be much wider than r²SCAN's, as it was by 1.5 to 2 eV in our tests of three dioxides."], "caution": "Some of these results are doubtful; see the notes after them.", "values": {"magnetic_order": "ferromagnetic", "kind_of_order_is_decided_in_this_method": false, "net_moment_μB_per_formula_unit": 4.0, "magnetisation_T": 0.12, "site_moments_μB": {"Np": 3.68}, "with_spin_orbit": {"sizes_of_spin_moments_μB": {"Np": 3.55}, "net_spin_moment_μB_per_formula_unit": 3.88}, "without_it_on_the_same_k_points": {"sizes_of_spin_moments_μB": {"Np": 3.68}, "net_spin_moment_μB_per_formula_unit": 4.0}, "list_of_orders": [{"order": "spins opposed in half of the Np–Np pairs at 7.70 Å and none at 8.75 Å", "energy_meV_per_magnetic_atom": -1.6}, {"order": "spins opposed in half of the Np–Np pairs at 7.70 Å and all at 8.75 Å", "energy_meV_per_magnetic_atom": -1.6}, {"order": "spins opposed in all of the Np–Np pairs at 7.70 Å and none at 8.75 Å", "energy_meV_per_magnetic_atom": -1.2}, {"order": "spins opposed in none of the Np–Np pairs at 7.70 Å and all at 8.75 Å", "energy_meV_per_magnetic_atom": -1.2}, {"order": "parallel spins", "energy_meV_per_magnetic_atom": 0}]}, "structure": {"cell": {"a": 13.301, "b": 7.775, "c": 8.747, "beta": 119.16}, "sites": [["Fr", "2a", 0, 0, 0], ["Fr", "4i", 0.2274, 0, 0.7331], ["Np", "2d", 0, 0.5, 0.5], ["Cl", "4i", 0.2962, 0, 0.1869], ["Cl", "8j", 0.0757, 0.2546, 0.3566]], "relaxed_in": "r²SCAN+rVV10", "starting_structure": "a guess, made by putting other elements into another crystal's structure, with its cell estimated from like compounds, by learned potentials and a fit to DFT's volumes"}, "ground_state": {"method": "r²SCAN+rVV10", "program": "dft", "energy_above_hull_meV_per_atom": 20}, "notes_on_the_results": {"notes": ["By their coarse meshes of k-points, the list's energies can be several meV off.", "The magnetic order is undecided, since the lowest states are too close to rank with confidence. One of them has opposed spins and no net moment, and the values are for another. The spins lie 7.7 Å or more apart and hardly couple, so they would be paramagnetic at all but the lowest temperatures.", "This is the lowest state found from ten collinear starts. The list's distances and energies, per Np, are from rougher runs with fewer k-points, on the structure relaxed from parallel spins. With the full k-points, and relaxed only where that promised a gain, the best other state lies within 0.1 meV per Np of it. The list leaves out further states, from −1.1 up."]}}